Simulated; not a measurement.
{"formula": "SrPb2O2Br2", "space_group": "C2/m", "property": "band gap", "method": {"name": "HSE06, without phonons or spin–orbit coupling, but for the values that name the coupling", "program": "dft", "known_error": "In our tests on 150 semiconductors to which it gave 1 to 4 eV, HSE06 missed the measured gap by 0.3 eV on average, and was up to about 1 eV too narrow in ionic ones."}, "notes": ["HSE06's band edges were sought on its k-mesh, at points where the ground state's bands lie at or near their edges, and where its own levels pointed to a narrower gap. So a place that symmetry doesn't fix is usually taken from those bands, and is only rough.", "The change that spin–orbit coupling makes to the gap is from HSE06 made self-consistent with it.", "In our tests on five halides of Tl or Pb, HSE06's gap with the coupling was 0.4 to 1.0 eV narrower than the measured one.", "Coordinates of k are in the reciprocal axes of the conventional cell."], "structure": {"cell": {"a": 13.413, "b": 3.963, "c": 8.385, "beta": 127.38}, "sites": [["Sr", "2a", 0, 0, 0], ["Pb", "4i", 0.1775, 0, 0.7768], ["O", "4i", 0.2039, 0, 0.0699], ["Br", "4i", 0.4237, 0, 0.6727]], "relaxed_in": "r²SCAN+rVV10", "starting_structure": "a calculated one from the Alexandria database"}, "values": {"band_gap_eV": 3.38, "gap_type": "indirect", "valence_top_at": "Γ", "conduction_bottom_at": "near k = (0.95, 0, −0.31)", "least_direct_gap_eV": 3.41, "least_direct_gap_at": "near k = (0.95, 0, −0.31)", "band_gap_with_spin_orbit_eV": 3.27, "gap_type_with_spin_orbit": "indirect, but nearly direct", "least_direct_gap_with_spin_orbit_eV": 3.29}, "ground_state": {"method": "r²SCAN+rVV10", "program": "dft", "energy_above_hull_meV_per_atom": 21, "band_gap_eV": 2.77, "band_gap_with_spin_orbit_eV": 2.67, "magnetic_order": "none"}, "run_times": {"this_property": ["HSE06 single point with band energies, 2 runs (7 atoms): 6 s (72 k-points, bands at 4 k-points) and 8 s (24 k-points, bands at 1 k-point) on 16 vCPUs.", "HSE06+SOC single point with band energies (7 atoms, 24 k-points, bands at 1 k-point): 16 s on 16 vCPUs (AMD EPYC).", "Together these used 8.0 vCPU-minutes."]}}